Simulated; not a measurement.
{"formula": "LiFeSiO4", "space_group": "Pc", "property": "refractive index and optical absorption", "method": {"name": "r²SCAN+U by independent particles, moved to HSE06's gap, without excitons, local fields, phonons or spin–orbit coupling", "program": "dft", "known_error": "We have no test on magnets, and in our tests on 54 other crystals with direct gaps over 1.2 eV, it missed the refractive index measured below the gap by 3% on average."}, "notes": ["In a magnet one shift for all transitions is crude, and those within an ion's own shell, which colour many such crystals, are missing.", "The onsets share the error of HSE06's gap. In our tests on 44 magnetic insulators of 3d metals, HSE06 missed the measured gap, mostly an edge of absorption, by 0.7 eV on average, and was usually too wide.", "The remaining notes are on the crystal's structure and ground state.", "In our tests on oxides, the gap in r²SCAN with a U missed measured ones by 0.5 eV on average, and was about as often too wide as too narrow.", "r²SCAN+U can choose the wrong magnetic order, or give one to a crystal that really has none."], "structure": {"cell": {"a": 4.966, "b": 5.541, "c": 7.764, "beta": 128.98}, "sites": [["Li", "2a", 0, 0.1655, 0], ["Fe", "2a", 0.2467, 0.336, 0.7478], ["Si", "2a", 0.7453, 0.3321, 0.251], ["O", "2a", 0.036, 0.1756, 0.473], ["O", "2a", 0.4001, 0.3614, 0.2317], ["O", "2a", 0.6331, 0.2065, 0.0235], ["O", "2a", 0.8987, 0.3979, 0.772]], "relaxed_in": "r²SCAN+U (U = 2.5 eV on Fe)", "starting_structure": "a calculated one from the Materials Project"}, "values": {"refractive_index_at_long_wavelengths": 1.72, "electronic_permittivity": 2.97, "refractive_index_at_589_nm": 1.76, "refractive_index_at_589_nm_by_polarisation": {"along b": 1.71, "at 4° from a": 1.77, "nearly perpendicular to the ab plane": 1.79}, "birefringence_at_long_wavelengths": 0.066, "birefringence_at_589_nm": 0.075, "abbe_number": 28, "onset_of_direct_absorption_at_1_per_μm_eV": 4.51, "onset_above_band_gap_eV": 0.06, "onset_of_direct_absorption_at_10_per_μm_eV": 4.67, "direct_absorption_at_589_nm_per_μm": 0, "efficiency_of_an_ideal_solar_cell_0.5_μm_thick_by_direct_absorption_percent": 0.0}, "ground_state": {"method": "r²SCAN+U", "program": "dft", "energy_above_hull_meV_per_atom": 82, "magnetic_order": "antiferromagnetic"}, "notes_on_the_results": {"notes": ["Every transition is moved up by 1.17 eV, which makes the least direct gap 4.50 eV, as in HSE06. The band gap in HSE06 is 4.45 eV, and without phonons nothing is absorbed between the two.", "The transition across r²SCAN+U's least direct gap is forbidden or nearly so: its Kane energy 2|p|²/m is under 0.01 eV. The first transition at that point whose mean Kane energy is 1 eV or more lies 2.89 eV higher.", "The polarisations' onsets lie close together: their spread, from where one reaches 1 per μm to where all do, is 0.07 eV.", "Up to 11 eV, the mean ε₂, smoothed, has peaks of 2.2 at 5.2 eV, 2.0 at 6.0 eV, 1.9 at 7.6 eV and 1.4 at 9.4 eV.", "The remaining notes are on the crystal's structure and ground state.", "Another structure of this formula, one from the Materials Project in space group R3, lies 62 meV per atom below the crystal."]}, "run_times": {"this_property": ["HSE06 single point with band energies (28 atoms, 18 k-points, bands at 7 k-points, spin-polarised): 69 s on 16 vCPUs (AMD EPYC).", "r²SCAN+U single point with independent-particle optics, 2 runs (28 atoms, 120 k-points, spin-polarised): 56 s (1 k-point for the optics, 62 empty bands) and 21 min (96 empty bands) on 16 vCPUs (AMD EPYC).", "Together these used 6.1 vCPU-hours."]}}